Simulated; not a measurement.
{"formula": "Ca2ZnIn", "space_group": "P4/mmm", "property": "electric field gradients and quadrupole couplings", "method": {"name": "r²SCAN", "program": "dft", "known_error": "In our tests on 74 crystals, 83 quadrupole couplings of various elements lay typically 10% from the measured ones, and within 25% four times in five, though small ones can be far off."}, "notes": ["The gradients are for atoms at rest. Vzz is the tensor's principal value of largest size. A coupling is the size of eQVzz/h, for the isotope's tabulated quadrupole moment Q (Stone, IAEA, INDC(NDS)-0833, 2021).", "Spin–orbit coupling is left out, which can move the gradients at and beside In. In our tests it moved some heavy elements' by next to nothing, and Bi's in Bi₂Se₃ by over half."], "caution": "Some of these results are doubtful; see the notes after them.", "structure": {"cell": {"a": 3.674, "c": 7.79}, "sites": [["Ca", "2g", 0, 0, 0.2327], ["Zn", "1c", 0.5, 0.5, 0], ["In", "1d", 0.5, 0.5, 0.5]], "relaxed_in": "r²SCAN", "starting_structure": "a calculated one from the Alexandria database"}, "values": {"sites": {"Ca": {"Vzz_1e21_V_per_m2": -0.12, "asymmetry": 0.0, "isotope": "43Ca", "quadrupole_coupling_size_MHz": 0.123, "highest_NQR_line_MHz": 0.026}, "Zn": {"Vzz_1e21_V_per_m2": 2.0, "asymmetry": 0.0, "isotope": "67Zn", "quadrupole_coupling_size_MHz": 5.9, "highest_NQR_line_MHz": 1.77}, "In": {"Vzz_1e21_V_per_m2": -9.81, "asymmetry": 0.0, "Vzz_axis": "along c", "isotope": "115In", "quadrupole_coupling_size_MHz": 183, "highest_NQR_line_MHz": 30.5}}}, "ground_state": {"method": "r²SCAN", "program": "dft", "energy_above_hull_meV_per_atom": 30, "magnetic_order": "none"}, "notes_on_the_results": {"notes": ["By Löwdin's projections, In's p orbital along the axis of Vzz holds 1.04 electrons, and the two across it 0.75 each on average. These counts move charge from anions to cations, so they compare only between sites with like neighbours, and to about 0.03 electron. In our tests such counts followed large changes of a gradient, but not always those of about 10%.", "At Ca and Zn, a coarser mesh of k-points may change the gradient by up to a quarter, or by 0.04 × 10²¹ V/m² where it is small.", "The remaining notes are on the crystal's structure and ground state.", "The crystal's relaxation began in space group Pmmm with 4 atoms in the primitive cell, and ended within 0.03 Å of the higher symmetry of space group P4/mmm."]}, "run_times": {"this_property": ["r²SCAN single point with electric field gradients (4 atoms, 9,000 k-points): 17 s on 16 vCPUs (AMD EPYC).", "r²SCAN single point with electric field gradients (4 atoms, 3,584 k-points): 24 s on 4 vCPUs (AMD EPYC).", "r²SCAN single point (4 atoms, 2,028 k-points): 20 s on 4 vCPUs (AMD EPYC).", "Together these used 7.5 vCPU-minutes."]}}